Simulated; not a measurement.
{"formula": "HfCuZn2", "space_group": "Cmcm", "property": "electric field gradients and quadrupole couplings", "method": {"name": "r²SCAN", "program": "dft", "known_error": "In our tests on 74 crystals, 83 quadrupole couplings of various elements lay typically 10% from the measured ones, and within 25% four times in five, though small ones can be far off."}, "notes": ["The gradients are for atoms at rest. Vzz is the tensor's principal value of largest size. A coupling is the size of eQVzz/h, for the isotope's tabulated quadrupole moment Q (Stone, IAEA, INDC(NDS)-0833, 2021).", "Spin–orbit coupling is left out, which can move the gradients at and beside Hf. In our tests it moved some heavy elements' by next to nothing, and Bi's in Bi₂Se₃ by over half."], "caution": "Some of these results are doubtful; see the notes after them.", "values": {"sites": {"Hf": {"Vzz_1e21_V_per_m2": 4.98, "asymmetry": 0.79, "isotope": "177Hf", "quadrupole_coupling_size_MHz": 405, "highest_NQR_line_MHz": 81.1}, "Cu": {"Vzz_1e21_V_per_m2": 1.18, "asymmetry": 0.03, "Vzz_axis": "along c", "isotope": "63Cu", "quadrupole_coupling_size_MHz": 6.29, "highest_NQR_line_MHz": 3.14}, "Zn": {"Vzz_1e21_V_per_m2": 2.64, "asymmetry": 0.29, "isotope": "67Zn", "quadrupole_coupling_size_MHz": 7.78, "highest_NQR_line_MHz": 2.3}}}, "structure": {"cell": {"a": 4.085, "b": 9.366, "c": 6.306}, "sites": [["Hf", "4c", 0, 0.0806, 0.25], ["Cu", "4c", 0, 0.793, 0.25], ["Zn", "8f", 0, 0.3707, 0.0528]], "relaxed_in": "r²SCAN", "starting_structure": "a calculated one from the Alexandria database"}, "ground_state": {"method": "r²SCAN", "program": "dft", "energy_above_hull_meV_per_atom": 23, "magnetic_order": "none"}, "notes_on_the_results": {"notes": ["By Löwdin's projections, Cu's d orbitals hold 9.71 electrons, and dxy + dx²−y² − (dxz + dyz)/2 − dz² is −0.03, with z along the axis of Vzz. These counts move charge from anions to cations, so they compare only between sites with like neighbours, and to about 0.03 electron. A positive imbalance makes Vzz more positive, but uneven p orbitals, which aren't counted, often outweigh it.", "At Hf and Zn, a coarser mesh of k-points may change the gradient by up to a quarter, or by 0.04 × 10²¹ V/m² where it is small."]}, "run_times": {"this_property": ["r²SCAN single point with electric field gradients, 2 runs (8 atoms): 19 s (1,470 k-points) and 46 s (3,520 k-points) on 16 vCPUs (AMD EPYC).", "r²SCAN single point (8 atoms, 800 k-points): 48 s on 4 vCPUs (AMD EPYC).", "Together these used 21 vCPU-minutes."]}}